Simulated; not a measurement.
{"formula": "C7H9CuIN", "space_group": "C2/c", "property": "band gap", "method": {"name": "HSE06, without phonons or spin–orbit coupling, but for the values that name the coupling", "program": "dft", "known_error": "In our tests on 80 compounds of Cu or Ag, HSE06 missed the measured gap by 0.35 eV on average, and was usually too narrow."}, "notes": ["The change that spin–orbit coupling makes to the gap is from HSE06 made self-consistent with it.", "Coordinates of k are in the reciprocal axes of the conventional cell.", "The remaining notes are on the crystal's structure and ground state.", "r²SCAN binds monovalent Cu in halides too weakly against divalent Cu and the metal, by 0.3 to 0.5 eV for each Cu atom in our tests against measurement. So it makes the real CuCl, CuBr and CuI unstable, and halides with less Cu too stable."], "values": {"band_gap_eV": 2.62, "gap_type": "indirect, but nearly direct", "valence_top_at": "zone-boundary point k = (0, 1, 0)", "conduction_bottom_at": "Γ", "least_direct_gap_eV": 2.64, "least_direct_gap_at": "Γ", "band_gap_with_spin_orbit_eV": 2.54, "least_direct_gap_with_spin_orbit_eV": 2.56}, "structure": {"cell": {"a": 13.51, "b": 15.188, "c": 8.094, "beta": 99.2}, "sites": [["N", "8f", 0.098, 0.1901, 0.0574], ["H", "8f", 0.1124, 0.4047, 0.3417], ["H", "8f", 0.0728, 0.3142, 0.5777], ["H", "8f", 0.0959, 0.2488, 0.2868], ["H", "8f", 0.1046, 0.1425, 0.8204], ["H", "8f", 0.0751, 0.4736, 0.1659], ["H", "8f", 0.1549, 0.4196, 0.8922], ["H", "8f", 0.2013, 0.3393, 0.6372], ["H", "8f", 0.2032, 0.4529, 0.2343], ["H", "8f", 0.1618, 0.2284, 0.6002], ["Cu", "8f", 0.0565, 0.0735, 0.1371], ["C", "8f", 0.1052, 0.2609, 0.1581], ["C", "8f", 0.1106, 0.2013, 0.8978], ["C", "8f", 0.1237, 0.3453, 0.1039], ["C", "8f", 0.1311, 0.2827, 0.8317], ["C", "8f", 0.1287, 0.423, 0.2184], ["C", "8f", 0.1377, 0.3551, 0.938], ["C", "8f", 0.1431, 0.2915, 0.652], ["I", "8f", 0.137, 0.0454, 0.4487]], "relaxed_in": "r²SCAN+rVV10", "starting_structure": "a measured one from the Crystallography Open Database"}, "ground_state": {"method": "r²SCAN+rVV10", "program": "dft", "energy_above_hull_meV_per_atom": 143, "band_gap_eV": 1.53, "band_gap_with_spin_orbit_eV": 1.49, "magnetic_order": "none"}, "notes_on_the_results": {"notes": ["The remaining notes are on the crystal's structure and ground state.", "Its volume ends 7% smaller than in the measured structure from which it began. The calculation leaves out thermal and zero-point expansion."]}, "run_times": {"this_property": ["HSE06 single point with band energies, 2 runs (76 atoms): 24 s (9 k-points, bands at 1 k-point) and 41 s (12 k-points, bands at 3 k-points) on 32 vCPUs (AMD EPYC).", "HSE06+SOC single point with band energies (76 atoms, 9 k-points, bands at 1 k-point): 2.3 min on 32 vCPUs (AMD EPYC).", "Together these used 1.8 vCPU-hours."]}}